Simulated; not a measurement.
{"fragment": "PF2O", "formula": "POF2", "face": "Rh(100)", "about": "Part of a network of reactions for the thermal atomic layer deposition of Rh on itself. The slab was cut from the crystal at rev-vdW-DF2's lattice (a = 3.811 Å), and is 7.6 Å thick, with its lowest 60% of atoms held. In rev-vdW-DF2 its surface energy is 14% above that of the lowest face that was tried, (111). In rev-vdW-DF2's tests of this slab with Cl, CO and an adatom, a finer k-mesh than the energies' moved an energy of adsorption by up to 0.01 eV (0.6%), a wider cell (where the site was the same) by 0.007 eV (0.4%), and more held layers by 0.02 eV (1.1%), where the percentages are of those energies' mean size.", "method": "Plane-wave PAW DFT. rev-vdW-DF2 made the structures and vibrations, from starts that learned potentials proposed, and r²SCAN+rVV10, optB88-vdW and RPBE are single points on those structures. optB88-vdW is close kin to rev-vdW-DF2, so their agreement shows little, and RPBE has no dispersion, so it binds large fragments too weakly. A star marks what is adsorbed. Each fragment is alone in its cell on a clean face, where a film that grows is crowded and rough. Energies are electronic, with no zero-point energy unless they say so. The slab is Rh80, with its lowest 48 atoms held, in a cell of 1.16 nm² by 25 Å, with a dipole correction. Its k-mesh is 2×2 shifted for structures and 3×3 for energies, which are extrapolated from a Gaussian smearing of 0.2 eV. Each energy had a search for lower electronic states. rev-vdW-DF2's also tested for a magnet, and the other methods have spin only where it found one. Free molecules and solids were relaxed in rev-vdW-DF2 too, in cells and meshes of their own, and each method has one cutoff for them and the slab. Atoms count as bonded within 1.22 times the sum of their covalent radii plus 0.1 Å, and hollows of different stacking aren't told apart. Wavenumbers are with the slab held still, so by the reduced mass the stretch of a bond to one of its atoms is too low, by up to about half where that atom is much the lighter.", "search": "The learned potential PET-MAD relaxed 112 starts, which were made by docking it at random sites. It then tried 64 changes to the lowest. Another learned potential relaxed 144 more starts. DFT relaxed 5 of the proposed structures.", "known_errors": ["Against 9 binding energies of H, O and small molecules on Ru, Rh and Ir, derived from measurements, the mean absolute error was 0.33 eV (29% of the mean size) in rev-vdW-DF2, 0.49 (43%) in r²SCAN+rVV10, 0.33 (29%) in optB88-vdW and 0.29 (25%) in RPBE. In rev-vdW-DF2, all of them were too strong. RPBE's error is mostly that of NH₃ and two alkanes, which it binds too weakly or not at all. In rev-vdW-DF2, 7 differences between them of over 0.2 eV (0.61 on average) were 25% off, and 100% had the right sign. So rev-vdW-DF2 missed our pass mark (0.2 eV and 25%, with differences under 50% off and 85% right in sign). Trends between faces are barely tested. No measured case had a halogen, a precursor or a large ligand, or was on Mo or a compound.", "A random 75 early fragments were searched again, about three times as hard and from another seed. In rev-vdW-DF2 that found a state over 0.1 eV lower (3% of a mean formation energy) in 6 of them, by at most 0.8 eV. The larger ones among them had had about 50 to 65 starts on PET-MAD, where later ones have 112."], "first_starts_that_became_something_else_on_PET-MAD": {"PFO* + F*": 9, "PF2* + O*": 2}, "formation_energy_eV": {"reaction": "H2O(g) + PH3(g) + 2 HF(g) → PF2O* + 3.5 H2(g)", "rev-vdW-DF2": -3.16, "r²SCAN+rVV10": -3.66, "optB88-vdW": -3.3, "RPBE": -1.94, "range": "1.72 eV, 57% of their mean size (0.50 eV without RPBE)", "signs": "agree"}, "in_rev-vdW-DF2": {"bonded": "O to 2 Rh; P to 3 Rh", "bonds_to_the_slab_Å": {"O1–Rh(s)": [2.19, 2.22], "P2–Rh(s)": [2.21, 2.76, 2.9]}, "own_bonds_Å": {"O1–P2": 1.58, "P2–F3": 1.59, "P2–F4": 1.59}, "bader_charge_e": -0.41, "bader_charges_e": {"O1": -1.27, "P2": 2.46, "F3": -0.8, "F4": -0.79}, "work_function_eV": {"clean": 5.37, "with_it": 5.65}, "d_band_centre_of_the_bonded_atoms_when_clean_eV": -1.69, "largest_move_of_a_slab_atom_Å": 0.11, "wavenumbers_cm-1": "54 104 128 148 182 257 351 382 518 772 786 871", "poses_and_their_eV_above_it_on_the_structures_mesh": [["O to 2 Rh; P to 3 Rh", 0.0], ["O to 1 Rh; P to 2 Rh", 0.15]], "structure_Å": "O1 0.00 0.00 1.73; P2 0.55 1.47 1.92; F3 -0.52 2.17 2.87; F4 1.65 1.28 3.05; Rh(s) 1.41 -0.37 0.05; Rh(s) -1.39 -0.30 0.08; Rh(s) 1.34 2.43 0.09; Rh(s) -1.38 2.43 -0.01"}, "run_times": ["a search for a fragment's poses with the learned potential PET-MAD (84 atoms): 626 s on 16 vCPUs (Intel Xeon).", "relaxations with a learned potential, and not DFT (84 atoms): 19 s on one shared H100.", "rev-vdW-DF2 relaxation of a slab, 6 runs (80 to 84 atoms): 67 to 296 s each on 16 vCPUs (AMD EPYC, Intel Xeon).", "rev-vdW-DF2 single point on a slab, with a search for lower electronic states, 3 runs (80 to 84 atoms): 36 to 509 s each on 16 vCPUs (AMD EPYC).", "r²SCAN+rVV10 single point on a slab, with a search for lower electronic states, 2 runs (80 to 84 atoms): 157 to 652 s each on 16 vCPUs (AMD EPYC, Intel Xeon).", "optB88-vdW single point on a slab, with a search for lower electronic states, 2 runs (80 to 84 atoms): 57 to 129 s each on 16 vCPUs (AMD EPYC, Intel Xeon).", "RPBE single point on a slab, with a search for lower electronic states, 2 runs (80 to 84 atoms): 45 to 153 s each on 16 vCPUs (AMD EPYC, Intel Xeon).", "rev-vdW-DF2 force constants of an adsorbate by finite differences in the DFT code (84 atoms): 901 s on 16 vCPUs (Intel Xeon)."]}